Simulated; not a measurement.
{"formula": "Bi1.733Ga0.267Te3", "space_group": "R-3m", "property": "random alloy", "of": {"alloy": "(Bi1-xGax)2Te3", "x": 0.133}, "method": {"name": "r²SCAN+rVV10 on a special quasirandom cell of 75 atoms, at 0 K and without the entropy of mixing; the gap is HSE06's without spin–orbit coupling, self-consistent on one k-point, plus what a dense mesh adds in the end members, and with degenerate band edges averaged", "program": "The DFT code, and icet 4.0 for the arrangement", "known_error": "In our tests on 56 compounds of Tl, Pb or Bi, HSE06 without spin–orbit coupling missed the measured gap by 0.5 eV on average, and was usually too wide."}, "notes": ["The cell holds only 4 Ga atoms, so it is a rough stand-in for a random alloy.", "The distances are means over each shared site's 6 nearest atoms.", "The formation energy is relative to rhombohedral Bi, α-Ga and trigonal Te."], "structure": {"cell": {"a": 4.354, "c": 31.73}, "sites": [[{"Bi": 0.867, "Ga": 0.133}, "6c", 0, 0, 0.3996], ["Te", "3a", 0, 0, 0], ["Te", "6c", 0, 0, 0.2154]], "relaxed_in": "r²SCAN+rVV10", "starting_structure": "one between the relaxed Bi2Te3 and Ga2Te3, both begun in the structure of Bi2Te3, which is a measured one from the Crystallography Open Database"}, "values": {"band_gap_eV": 1.12, "band_gap_with_spin_orbit_eV": null, "gap_type": "direct", "valence_top_at": "Γ", "conduction_bottom_at": "Γ", "bowing_at_this_x_eV": null, "end_members_gaps_in_this_structure_eV": {"Bi2Te3": 0.86}, "mixing_energy_meV_per_atom": 6.6, "interaction_parameter_eV_per_shared_site": 0.144, "formation_energy_eV_per_atom": -0.257, "density_g_per_cm3": 7.3, "volume_Å3_per_atom": 34.73, "volume_above_vegards_law_percent": 2.7, "mean_nearest_neighbour_distances_Å": {"Bi–Te": 3.16, "Ga–Te": 3.1}}, "ground_state": {"method": "r²SCAN+rVV10", "program": "dft", "energy_above_hull_meV_per_atom": 26}, "notes_on_the_results": {"notes": ["The gap with spin–orbit coupling has no value, since the coupling may have inverted r²SCAN+rVV10's bands, whose gap is 0.91 eV without it. Taken as it stands, the coupling's change of −0.81 eV would give 0.31 eV.", "The bowing has no value, since Ga2Te3 has no gap in this structure.", "By a learned potential, Ga2Te3 would distort in this structure and gain 89 meV per atom. Its energy and volume leave that out, while the alloy's cell was free to distort, so the mixing energy may be too low, and the departure from Vegard's law may be the distortion's.", "Among measured and predicted phases the hull is of another form of Bi2Te3 (R-3m) and Ga2Te3 (Cc), and lies 19 meV per atom below the end members in this structure, from which the mixing energy is taken.", "The structure is the supercell's average, in Bi2Te3's symmetry, and the atoms lie up to 0.79 Å from its sites. A learned potential took the relaxation's first steps, and DFT finished it."]}, "run_times": {"this_property": ["r²SCAN+rVV10 single point, 3 runs (5 atoms): from 4 s (100 k-points) to 9 s (64 k-points, spin-polarised) on 4 vCPUs, summing to 18 s.", "r²SCAN+rVV10 relaxation, 4 runs (5 atoms): from 3 s (64 k-points, 2 steps) to 19 s (338 k-points, 6 steps) on 4 vCPUs, summing to 34 s.", "r²SCAN+rVV10 single point with band energies, 2 runs (5 atoms, 144 k-points): 6 s (bands at 23 k-points) and 8 s (bands at 94 k-points) on 4 vCPUs (AMD EPYC).", "r²SCAN+rVV10+SOC single point with band energies (5 atoms, 100 k-points, bands at 6 k-points): 7 s on 4 vCPUs (AMD EPYC).", "r²SCAN+rVV10+SOC single point with band energies (5 atoms, 100 k-points, with a search for the band edges over many further k-points): 13 s on 16 vCPUs (AMD EPYC).", "The learned potential PET-MAD, first guess at the structure, which DFT may not use (5 atoms): 9 s on 4 vCPUs (Intel Xeon).", "r²SCAN+rVV10 single point, 6 runs (5 atoms): from 6 s (120 k-points) to 15 s (100 k-points, spin-polarised) on 4 vCPUs (Intel Xeon), summing to 60 s.", "r²SCAN+rVV10 relaxation, 3 runs: from 11 s (5 atoms, 722 k-points, 7 steps) to 4.1 min (75 atoms, 2×2×2 k-mesh, 7 steps) on 16 vCPUs (Intel Xeon), summing to 4.5 min.", "r²SCAN+rVV10 relaxation, 2 runs (5 atoms, 121 k-points): 13 s (5 steps) and 22 s (6 steps) on 4 vCPUs (Intel Xeon).", "r²SCAN+rVV10 single point with band energies, 2 runs: 6 s (5 atoms, 432 k-points, bands at 208 k-points) and 43 s (75 atoms, 1 k-point, bands at 1 k-point) on 16 vCPUs (Intel Xeon).", "r²SCAN+rVV10 single point with band energies (5 atoms, 15 k-points, bands at 6 k-points): 4 s on 4 vCPUs (Intel Xeon).", "The learned potential PET-MAD, relaxations of the shaken end members, with the choice of their supercell (75 atoms): 56 s on 4 vCPUs (Intel Xeon).", "HSE06 single point with band energies, 3 runs (5 atoms, bands at 6 k-points): from 20 s (121 k-points) to 31 s (15 k-points) on 16 vCPUs (Intel Xeon), summing to 74 s.", "icet and the learned potential PET-MAD, search for a special quasirandom structure, and its relaxation to start DFT from (75 atoms): 38 s on 4 vCPUs (Intel Xeon).", "r²SCAN+rVV10+SOC single point with band energies (5 atoms, 15 k-points, bands at 6 k-points): 15 s on 4 vCPUs (Intel Xeon).", "r²SCAN+rVV10+SOC single point with band energies (75 atoms, 1 k-point, bands at 1 k-point): 84 s on 16 vCPUs (Intel Xeon).", "HSE06 single point with unfolded bands (75 atoms, 1 k-point, bands at 1 k-point): 24 min on 32 vCPUs (Intel Xeon).", "Together these used 15 vCPU-hours.", "Of these, the runs added for a random alloy's supercell (methods run: r²SCAN+rVV10, a learned potential, HSE06, r²SCAN+rVV10+SOC) used 15 vCPU-hours.", "A calculation may also rest on runs that weren't added for it.", "Its runs, timed or not, include those on its pure end members."]}}